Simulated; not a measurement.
{"formula": "CaZnGe2O6", "space_group": "C2/c", "property": "quasiparticle band gap", "method": {"name": "G₀W₀ from r²SCAN with the DFT code's correction for the incomplete basis and the self-energy's off-diagonal terms, without phonons or spin–orbit coupling, but for the values that name the coupling", "program": "The DFT code, with the basis correction and the off-diagonal terms from", "known_error": "In our tests on 8 compounds of Zn, G₀W₀ from r²SCAN with the basis correction and the self-energy's diagonal alone missed 4 measured band gaps by 0.3 eV on average (by 11% in the median) and by 0.6 at worst, and was too wide in 3 and too narrow in 1. It lay from 0.13 eV below to 1.20 eV above the 4 measured optical gaps, which excitons can lower, and differed from them by 18% in the median. Spin–orbit coupling was included in those tests. This record also has the off-diagonal terms, which usually narrow the gaps of Zn's oxides. With them and with spin–orbit coupling, in 3 compounds of Zn, G₀W₀ from r²SCAN missed 3 measured band gaps by 0.2 eV on average (by 9% in the median) and by 0.3 at worst, and was too wide in 2 and too narrow in 1."}, "notes": ["For the gap with spin–orbit coupling, each band edge is moved as the coupling moves it in r²SCAN.", "Excitons absorb light below this gap: by some tens of meV in a covalent semiconductor, by up to several tenths of an eV in an oxide, and by 1 to 4 eV where molecular ions or separate groups, such as NO₂⁻ or VO₄³⁻, hold them.", "Coordinates of k are in the reciprocal axes of the conventional cell."], "values": {"band_gap_eV": 5.47, "gap_type": "indirect", "valence_top_at": "near k = (0, 0.67, 0)", "conduction_bottom_at": "Γ", "least_direct_gap_eV": 5.68, "least_direct_gap_at": "Γ", "numerical_error_eV": 0.25, "quasiparticle_weight_at_valence_top": 0.78, "quasiparticle_weight_at_conduction_bottom": 0.84, "gap_between_the_same_states_in_r²SCAN_eV": 3.29, "gap_between_the_same_states_with_bare_exchange_eV": 13.5, "band_gap_with_spin_orbit_eV": 5.47, "least_direct_gap_with_spin_orbit_eV": 5.67}, "structure": {"cell": {"a": 10.173, "b": 8.958, "c": 5.434, "beta": 105.26}, "sites": [["Ca", "4e", 0, 0.1956, 0.25], ["Zn", "4e", 0, 0.5916, 0.25], ["Ge", "8f", 0.2157, 0.0986, 0.7732], ["O", "8f", 0.1085, 0.4076, 0.1343], ["O", "8f", 0.1372, 0.2631, 0.6564], ["O", "8f", 0.1413, 0.0294, 0.0153]], "relaxed_in": "r²SCAN", "starting_structure": "a measured one from the Crystallography Open Database"}, "ground_state": {"method": "r²SCAN", "program": "dft", "energy_above_hull_meV_per_atom": 10, "band_gap_eV": 3.29, "magnetic_order": "none"}, "notes_on_the_results": {"notes": ["On 32 k-points, with the screening and the empty bands cut off at 100 eV, G₀W₀'s gap is an unconverged 5.16 eV between the two states that form the edges with the basis correction, but before the bands mix. Extrapolating the mesh, from 16 and 32 points, changes that by 0.00 eV. The DFT code's own correction for the incomplete basis, taken from two further runs on that finer mesh, one without it and one with it and with the program's own choice of bands and screening cutoff, changes it by +0.42 eV. The self-energy's off-diagonal terms, which let the bands mix, are from one more run on that mesh, and change the gap by −0.11 eV. An edge lies between the mesh's points, where the correction is interpolated. The numerical error is about ±0.25 eV, mostly from the basis. The basis's share of that error isn't measured for this crystal, but is taken as 40% of the correction, and at least 0.25 eV. That of the mixing isn't estimated, and is left out.", "Where r²SCAN mixes Zn's filled 3d levels into the valence top, the off-diagonal terms can undo part of that and raise the top, though no second code has checked by how much.", "The weights Z, the gaps between the same states and any remark on the bands' order are for the states before they mix.", "The compact d levels of Zn converge very slowly with the basis in GW, so where they form a band edge, the gap rests on the DFT code's correction for that basis, and may be off by a few tenths of an eV. Its accuracy isn't established for Zn, where the error may be larger.", "Spin–orbit coupling changes r²SCAN's gap by under 0.02 eV.", "The quasiparticle equation is linearised, but for the off-diagonal terms' effect, which is the difference between its roots with and without them. The weights Z are from the runs without the basis correction.", "The DFT code gives the quasiparticle levels and their correction for the basis, and our own scripts extrapolate them in k-points and interpolate them onto a denser mesh of k-points."]}, "run_times": {"this_property": ["G₀W₀@r²SCAN quasiparticle energies with their ground state, 2 runs (20 atoms, 628 bands, 100 eV screening cutoff): 19 s (16 k-points) and 27 s (32 k-points) on 16 vCPUs (AMD EPYC).", "r²SCAN single point with band energies, 2 runs (20 atoms, 45 k-points): 10 s (bands at 1 k-point) and 13 s (bands at 9 k-points) on 4 vCPUs (AMD EPYC).", "G₀W₀@r²SCAN quasiparticle energies without the basis correction, with their ground state (20 atoms, 32 k-points, 628 bands, 100 eV screening cutoff): 3.3 min on 4 vCPUs (Intel Xeon).", "G₀W₀@r²SCAN quasiparticle energies with the basis correction, with their ground state (20 atoms, 32 k-points, 416 bands, 100 eV screening cutoff): 3.4 min on 4 vCPUs (Intel Xeon).", "G₀W₀@r²SCAN quasiparticle energies with the basis correction and off-diagonal terms, with their ground state (20 atoms, 32 k-points, 416 bands, 100 eV screening cutoff): 1.9 min on 4 vCPUs (Intel Xeon).", "r²SCAN+SOC single point with band energies (20 atoms, 45 k-points, with a search for the band edges over many further k-points): 22 s on 16 vCPUs (AMD EPYC).", "Together these used 54 vCPU-minutes."]}}